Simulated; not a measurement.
{"formula": "Sr4Ni3C5", "space_group": "C2/m", "property": "orbital make-up of the electronic states", "method": {"name": "r²SCAN, with Löwdin's projections of the states", "program": "our DFT code", "known_error": "In our tests on 61 crystals, our DFT code and VASP agreed within 0.05 eV on a centre and 1 point on a share nine times in ten, but another choice of orbitals often changes a share by 10 to 60% of itself, and typically moves a centre by 0.1 eV, or by 0.3 for an early metal's d and 0.7 for a metal's p."}, "notes": ["Our DFT code projects the states on free atoms' orbitals, made orthogonal by Löwdin's method, and our own script averages over energy, so counts and shares are approximate.", "A shell's centre is the mean energy of the middle 80% of its filled states, over all its element's atoms, and its marks are the means around their 10% and 90% points. Its count includes its share of the bonds, so a formally empty shell has one too.", "Energies are from the Fermi level, and states are counted down to −12 eV, or −17 for C 2p. A shell may have gaps between its marks, so its centre is a mean and needn't be a level. Weight in a distant band can pull a mark far out, and the centre too.", "Densities of states are of both spins, and are converged to about 5%, except beside narrow peaks and in dips. Those at the Fermi level are averaged over about 0.1 eV, so beside a steep edge they take in its tail.", "The rest of the states lies in shells that aren't named, such as most elements' outer s, or in no orbital, as between the atoms. Most metals' empty p shells aren't projected on, so their neighbours' counts and shares take in part of that weight.", "The empty d shell of Sr is projected on for the shares, and not for the counts.", "The d shell of Sr is wide enough to take in part of the neighbours' states, so its weight at the Fermi level can be too high."], "structure": {"cell": {"a": 11.38, "b": 3.892, "c": 10.186, "beta": 109.63}, "sites": [["Sr", "4i", 0.0973, 0, 0.396], ["Sr", "4i", 0.2539, 0, 0.8409], ["Ni", "2a", 0, 0, 0], ["Ni", "4i", 0.4621, 0, 0.1589], ["C", "2b", 0, 0.5, 0], ["C", "4i", 0.3377, 0, 0.3855], ["C", "4i", 0.4027, 0, 0.303]], "relaxed_in": "r²SCAN", "starting_structure": "a calculated one, made by putting other elements into a structure from the Materials Project or the Crystallography Open Database and relaxing it with the learned potential PET-OMat"}, "values": {"filled_shells": {"Ni 3d": {"electrons_per_atom": 8.8, "centre_eV": -2.06, "lower_mark_eV": -4.0, "upper_mark_eV": -1.1}, "C 2p": {"electrons_per_atom": 3.5, "centre_eV": -4.74, "lower_mark_eV": -8.6, "upper_mark_eV": -1.9}}, "states_at_the_fermi_level_per_eV_per_atom": 0.21, "mean_states_per_eV_per_atom_in_ranges_from_the_fermi_level": {"−1.5 to 0 eV": 0.5, "−0.3 to 0 eV": 0.17, "0 to 0.3 eV": 0.19, "0 to 1.5 eV": 0.44}, "shares_at_the_fermi_level_percent": {"Sr 4d": 35, "Ni 3d": 29, "C 2p": 22, "the rest": 13}, "states_at_the_fermi_level_per_eV_per_atom_of_its_element": {"Sr 4d": 0.22, "Ni 3d": 0.24, "C 2p": 0.11}}, "ground_state": {"method": "r²SCAN", "program": "our DFT code", "energy_above_hull_meV_per_atom": 0, "magnetic_order": "none"}, "notes_on_the_results": {"notes": ["Within 1.5 eV of the Fermi level the density of states, per eV and atom and averaged over about 0.1 eV, is highest (1.13) at −1.10 eV. It stays above half of that from −2.68 to −0.98 eV, which reaches beyond those 1.5 eV. Within 1.5 eV of the Fermi level it is lowest (0.14) at −0.25 eV."]}, "run_times": {"this_property": ["Our DFT code, r²SCAN single point with density of states, 2 runs (12 atoms, 10×10×10 k-mesh, 18×18×18 k-mesh for the density of states): 2.2 to 2.6 min each on 16 vCPUs (AMD EPYC).", "Of these, the runs added for the analysis of the shells (methods run: r²SCAN) used 41 vCPU-minutes.", "Of these, the runs added for the analysis of the Fermi level (methods run: r²SCAN) used 35 vCPU-minutes.", "A calculation may also rest on runs that weren't added for it."]}}